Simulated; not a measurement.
{"material": "amorphous SiO₂/largely crystalline HfO₂ with an oxide layer of 75% Ti and 25% Y", "family": "dipole layers between amorphous silica and largely crystalline hafnia", "design": {"dopant": "Ti", "codopant": "Y", "share": 25}, "added_cations_1e14_per_cm2": {"Ti": 5.44, "Y": 1.81}, "method": "Learned potentials made this structure. NEP89 quenched the two films, and PET-MAD relaxed them, and then, with every mass set to 25 u, melted the middle of the stack at 5000 K, held it at 3200 K for 4.5 ps, cooled it to 1400 K in 9 ps and then to 100 K, and relaxed it. r²SCAN at 500 eV (PAW, Γ point, dipole correction) then relaxed it for up to 12 steps, towards 0.12 eV/Å. Atoms tagged 0 stayed where the potentials put them, and those tagged 2 moved as one body. The undoped stacks' and crystalline oxides' values were calculated beforehand in the DFT code, with the same PAW files. A threshold shift is the vacuum step of a blank, which is the same stack with a layer of HfO₂, less this stack's.", "check_against_measurements": "This method missed its check: for six elements, differences between mean shifts were 0.32 V off, where 0.25 was allowed and predicting no change gives 0.44. That supports a large change's direction, and not its size. The other quantities are unchecked. Measured with Ti alone, in other stacks: about +0.25 V for 1 nm of its oxide (Maeng et al., Applied Physics Letters 96, 082905, 2010). Measured with Y alone, in other stacks: −0.14 V for 0.1 nm of its oxide, and −0.22 V for 0.7 nm (Zheng et al., IEEE Transactions on Electron Devices, 2022).", "limits": "There is no silicon channel, gate metal or fixed charge, and the layer was put at the interface by hand. The potentials have no explicit long-range electrostatics. PET-MAD's energies favour large dipoles more than r²SCAN's do, so it probably exaggerates differences between layers. The slab's free faces can set its gap. The melt's height is fixed by an assumed volume for each oxide, which the added thickness mostly repeats.", "note": "This is one small glass. Its step scatters from glass to glass by 0.6 to 1.2 V, depending on the layer, so only the mean of many is a prediction. A state's shares are as the DFT code divides it among the atoms, and another division would give other shares.", "zero_of_the_shifts": "The blank only adds HfO₂ to HfO₂, which should shift nothing, yet its vacuum step lies 0.26 ± 0.05 V from that of the stack with no layer, for an unknown cause. So the zero of these shifts is unsure by about that much, and those from the blank were mostly more negative than the measured ones. This layer's mean shift is negative from the blank and positive from the stack with no layer, so the calculation doesn't show which way it moves a threshold.", "threshold_shift_of_all_cells_V": {"mean": -0.105, "standard_error": 0.063, "cells": 127, "mean_from_the_stack_with_no_layer": 0.158}, "r2SCAN": {"vacuum_step_hafnia_less_silica_eV": -1.117, "slab_gap_eV": 3.245, "highest_filled_state_shares": {"Si": 0.0, "O": 0.95, "Hf": 0.04, "Ti": 0.0, "Y": 0.0}, "lowest_empty_state_shares": {"Si": 0.0, "O": 0.18, "Hf": 0.02, "Ti": 0.79, "Y": 0.0}, "threshold_shift_V": 0.265, "largest_force_left_eV_per_angstrom": 0.067, "dopants": {"Ti": {"effective_coordination_number": 4.24, "oxygen_bond_angstrom": 1.869, "share_of_its_oxygens_on_Si": 0.22, "share_of_its_oxygens_on_Hf": 0.65}, "Y": {"effective_coordination_number": 4.89, "oxygen_bond_angstrom": 2.267, "share_of_its_oxygens_on_Si": 0.11, "share_of_its_oxygens_on_Hf": 0.78}}, "Si_O_Si_bridges": 44, "oxygens_on_one_Si": 8, "O_O_bonds": 0}, "structure_from_the_learned_potentials": {"cell_angstrom": [10.5, 10.5, 29.0], "elements": "Si O Si O O O O O O Si O O O O Si Si O Si O Si O O O O Si O Si Si O O Si O O Si Si Si O O O Si O Si O O O Si Si Si Si O O O O O O O O O O O Si Si O O Si O O Si O O O O O O O Hf Hf O O Hf O O O Hf O O Hf O Hf O O Hf O Hf O O Hf Hf O O Hf O O Hf O O O O Hf Hf Hf O O O O O Hf O Hf O O O O O O O O Hf Hf O O O Hf Hf Hf O O O O O O Hf Hf O O O O Ti O O O O O O O O O Ti Ti Ti O O O Y Ti Ti Y", "tags": "00010100001101010001111001111001111101100101001000011001000111011110001111212111112121212121211111221211212122221112212222211211122122121222122211111111111111111111111", "positions_angstrom": [[9.522, 5.212, 6.458], [1.116, 10.161, 7.668], [8.882, 2.516, 6.451], [2.024, 9.457, 11.717], [2.77, 6.05, 5.625], [8.218, 2.922, 12.561], [8.828, 3.955, 5.674], [6.67, 3.954, 9.024], [2.35, 8.626, 5.743], [1.227, 9.735, 6.078], [0.346, 7.48, 12.401], [9.4, 5.274, 12.663], [7.623, 1.512, 6.184], [4.458, 8.327, 10.051], [9.323, 7.994, 6.397], [3.25, 4.448, 9.213], [2.025, 3.406, 5.363], [4.542, 7.228, 8.908], [2.175, 1.933, 7.413], [2.927, 0.213, 11.225], [8.251, 0.916, 10.901], [0.594, 1.847, 9.423], [2.425, 1.517, 12.019], [5.944, 7.46, 8.089], [6.15, 8.318, 6.709], [4.513, 10.43, 11.479], [9.362, 6.846, 12.163], [10.03, 7.877, 9.522], [2.763, 0.4, 9.615], [8.635, 5.38, 7.825], [1.447, 2.0, 5.956], [6.796, 9.4, 10.407], [6.116, 2.318, 10.981], [5.573, 0.728, 14.44], [9.628, 3.691, 12.76], [0.423, 3.301, 10.146], [1.71, 0.561, 5.235], [4.184, 3.158, 9.528], [6.335, 9.729, 17.705], [3.375, 7.465, 6.193], [9.518, 6.581, 5.615], [7.296, 1.755, 11.93], [7.717, 8.217, 6.29], [4.157, 5.77, 9.571], [3.365, 7.484, 7.819], [2.111, 4.739, 6.339], [1.588, 7.912, 11.479], [8.258, 4.146, 8.8], [6.875, 0.624, 7.35], [3.033, 4.495, 7.634], [9.944, 7.774, 7.903], [6.622, 0.934, 13.181], [0.319, 3.084, 11.777], [5.924, 9.937, 6.802], [8.842, 2.826, 8.049], [9.5, 9.343, 9.988], [4.935, 7.755, 5.738], [0.576, 4.932, 6.837], [10.242, 9.147, 5.709], [1.104, 7.725, 9.932], [8.129, 10.168, 9.851], [5.719, 2.692, 9.459], [5.98, 1.523, 8.342], [9.174, 6.865, 10.502], [5.378, 9.087, 11.138], [9.452, 4.071, 9.97], [8.344, 7.709, 13.026], [1.67, 0.915, 8.566], [10.326, 1.927, 6.079], [8.086, 10.448, 8.195], [1.763, 4.228, 9.885], [2.83, 7.005, 12.0], [10.171, 7.365, 18.601], [1.197, 5.559, 15.542], [1.501, 4.719, 23.76], [10.296, 5.264, 19.476], [8.506, 6.164, 22.23], [5.764, 9.69, 14.992], [8.047, 8.887, 19.613], [10.447, 3.645, 16.163], [5.545, 7.096, 17.192], [10.486, 10.426, 18.736], [6.749, 2.328, 21.754], [10.281, 1.907, 19.468], [1.494, 2.276, 23.697], [6.714, 4.919, 18.47], [3.25, 3.571, 23.336], [1.455, 6.183, 20.198], [6.751, 3.578, 23.341], [1.406, 8.822, 17.031], [5.004, 9.97, 23.757], [2.127, 10.251, 18.436], [10.248, 7.571, 21.739], [0.184, 7.17, 16.588], [8.521, 0.98, 20.177], [3.059, 1.72, 18.193], [4.844, 8.942, 16.785], [10.069, 8.852, 19.906], [6.754, 10.298, 21.943], [8.507, 9.976, 23.754], [6.809, 0.069, 19.446], [3.254, 5.042, 21.945], [3.212, 10.444, 16.481], [4.685, 5.342, 18.076], [10.25, 10.297, 21.933], [8.468, 3.347, 15.897], [3.249, 2.321, 21.749], [8.417, 0.44, 15.736], [5.004, 0.913, 22.235], [10.254, 8.825, 23.323], [1.502, 0.91, 22.222], [10.242, 2.325, 21.743], [2.669, 3.875, 13.538], [10.434, 3.194, 14.095], [8.6, 6.098, 20.146], [8.502, 2.283, 23.706], [5.004, 6.16, 22.233], [5.916, 1.72, 15.763], [3.255, 8.823, 23.327], [6.764, 7.576, 21.748], [3.257, 7.57, 21.744], [3.256, 10.294, 21.936], [4.998, 4.722, 23.765], [2.942, 6.289, 17.948], [4.766, 6.372, 19.955], [1.503, 7.528, 23.692], [5.168, 0.845, 20.165], [3.033, 7.395, 19.617], [6.974, 3.4, 19.672], [8.513, 7.532, 23.705], [6.753, 5.049, 21.951], [3.793, 9.014, 18.569], [8.502, 0.917, 22.228], [1.503, 6.156, 22.226], [3.703, 2.024, 16.25], [4.997, 2.278, 23.71], [1.292, 3.582, 19.575], [5.009, 7.529, 23.703], [8.503, 4.726, 23.761], [10.252, 5.043, 21.94], [4.504, 3.666, 19.408], [6.759, 8.826, 23.333], [10.249, 3.572, 23.332], [1.505, 9.97, 23.747], [10.314, 2.261, 17.528], [4.057, 1.307, 14.306], [1.664, 1.134, 20.123], [2.925, 2.736, 19.781], [4.042, 6.052, 14.469], [5.402, 8.175, 12.478], [0.13, 8.539, 14.967], [1.972, 2.883, 15.674], [3.073, 8.601, 14.49], [4.108, 4.077, 16.456], [1.641, 8.913, 19.929], [8.68, 7.464, 16.413], [1.301, 0.64, 14.419], [2.834, 4.79, 15.09], [1.727, 2.276, 13.528], [7.703, 1.841, 16.462], [7.046, 1.92, 18.322], [10.14, 5.173, 17.473], [8.967, 3.569, 19.662], [7.589, 7.088, 18.361], [3.93, 7.455, 13.356], [1.68, 9.563, 15.217], [8.361, 8.903, 14.812]]}, "structure_after_r2SCAN": {"cell_angstrom": [10.5, 10.5, 29.0], "elements": "Si O Si O O O O O O Si O O O O Si Si O Si O Si O O O O Si O Si Si O O Si O O Si Si Si O O O Si O Si O O O Si Si Si Si O O O O O O O O O O O Si Si O O Si O O Si O O O O O O O Hf Hf O O Hf O O O Hf O O Hf O Hf O O Hf O Hf O O Hf Hf O O Hf O O Hf O O O O Hf Hf Hf O O O O O Hf O Hf O O O O O O O O Hf Hf O O O Hf Hf Hf O O O O O O Hf Hf O O O O Ti O O O O O O O O O Ti Ti Ti O O O Y Ti Ti Y", "tags": "00010100001101010001111001111001111101100101001000011001000111011110001111212111112121212121211111221211212122221112212222211211122122121222122211111111111111111111111", "positions_angstrom": [[9.522, 5.212, 6.458], [1.116, 10.161, 7.668], [8.882, 2.516, 6.451], [2.101, 9.495, 11.715], [2.77, 6.05, 5.625], [8.341, 2.955, 12.541], [8.828, 3.955, 5.674], [6.67, 3.954, 9.024], [2.35, 8.626, 5.743], [1.227, 9.735, 6.078], [0.481, 7.456, 12.366], [9.493, 5.306, 12.633], [7.623, 1.512, 6.184], [4.515, 8.36, 10.02], [9.323, 7.994, 6.397], [3.27, 4.448, 9.208], [2.025, 3.406, 5.363], [4.542, 7.228, 8.908], [2.175, 1.933, 7.413], [3.002, 0.241, 11.186], [8.384, 0.992, 10.804], [0.598, 1.852, 9.403], [2.538, 1.579, 11.929], [5.944, 7.46, 8.089], [6.15, 8.318, 6.709], [4.59, 10.46, 11.419], [9.48, 6.871, 12.135], [10.113, 7.909, 9.51], [2.789, 0.393, 9.579], [8.635, 5.38, 7.825], [1.447, 2.0, 5.956], [6.883, 9.458, 10.376], [6.204, 2.335, 10.968], [5.836, 0.758, 14.341], [9.747, 3.731, 12.723], [0.443, 3.317, 10.1], [1.71, 0.561, 5.235], [4.201, 3.156, 9.534], [6.732, 9.7, 17.604], [3.375, 7.465, 6.193], [9.518, 6.581, 5.615], [7.442, 1.802, 11.855], [7.717, 8.217, 6.29], [4.173, 5.772, 9.568], [3.365, 7.484, 7.819], [2.111, 4.739, 6.339], [1.702, 7.941, 11.45], [8.258, 4.146, 8.8], [6.875, 0.624, 7.35], [3.033, 4.495, 7.634], [9.944, 7.774, 7.903], [6.861, 0.898, 13.075], [0.397, 3.104, 11.722], [5.924, 9.937, 6.802], [8.842, 2.826, 8.049], [9.587, 9.379, 9.972], [4.935, 7.755, 5.738], [0.576, 4.932, 6.837], [10.242, 9.147, 5.709], [1.193, 7.775, 9.904], [8.22, 10.202, 9.823], [5.736, 2.69, 9.462], [5.98, 1.523, 8.342], [9.27, 6.891, 10.483], [5.465, 9.131, 11.075], [9.468, 4.079, 9.953], [8.503, 7.769, 13.004], [1.67, 0.915, 8.566], [10.326, 1.927, 6.079], [8.086, 10.448, 8.195], [1.773, 4.248, 9.85], [2.964, 7.048, 11.936], [10.584, 7.479, 18.464], [1.526, 5.664, 15.393], [1.923, 4.853, 23.598], [10.686, 5.391, 19.34], [8.928, 6.298, 22.068], [6.069, 9.741, 14.912], [8.485, 9.015, 19.501], [10.742, 3.766, 16.062], [5.929, 7.144, 16.995], [10.899, 10.542, 18.597], [7.171, 2.463, 21.592], [10.681, 2.022, 19.323], [1.916, 2.41, 23.535], [7.106, 5.01, 18.335], [3.672, 3.706, 23.174], [1.866, 6.296, 20.037], [7.173, 3.713, 23.178], [1.766, 8.905, 16.905], [5.426, 10.104, 23.595], [2.517, 10.354, 18.301], [10.67, 7.705, 21.577], [0.522, 7.28, 16.463], [8.92, 1.123, 20.012], [3.435, 1.825, 18.029], [5.199, 8.981, 16.673], [10.494, 8.958, 19.77], [7.176, 10.432, 21.781], [8.929, 10.11, 23.592], [7.23, 0.164, 19.29], [3.676, 5.177, 21.783], [3.558, 10.516, 16.351], [5.083, 5.415, 17.897], [10.672, 10.432, 21.771], [8.762, 3.494, 15.812], [3.671, 2.456, 21.587], [8.741, 0.579, 15.58], [5.426, 1.047, 22.072], [10.676, 8.959, 23.161], [1.924, 1.044, 22.06], [10.664, 2.459, 21.581], [2.89, 3.945, 13.386], [10.638, 3.28, 14.02], [9.001, 6.238, 19.994], [8.924, 2.417, 23.544], [5.426, 6.295, 22.071], [6.197, 1.783, 15.631], [3.677, 8.958, 23.165], [7.186, 7.711, 21.586], [3.679, 7.704, 21.582], [3.678, 10.428, 21.774], [5.42, 4.856, 23.603], [3.357, 6.39, 17.782], [5.19, 6.485, 19.774], [1.925, 7.662, 23.53], [5.602, 0.963, 20.0], [3.445, 7.49, 19.459], [7.374, 3.481, 19.515], [8.935, 7.667, 23.543], [7.175, 5.183, 21.789], [4.188, 9.121, 18.44], [8.924, 1.051, 22.066], [1.925, 6.29, 22.064], [3.993, 2.106, 16.084], [5.419, 2.413, 23.548], [1.694, 3.695, 19.415], [5.431, 7.663, 23.541], [8.925, 4.861, 23.599], [10.674, 5.177, 21.778], [4.902, 3.755, 19.247], [7.181, 8.96, 23.171], [10.671, 3.707, 23.17], [1.927, 10.104, 23.585], [10.687, 2.376, 17.392], [4.337, 1.338, 14.169], [2.078, 1.251, 19.971], [3.32, 2.851, 19.617], [4.36, 6.072, 14.336], [5.583, 8.211, 12.394], [0.437, 8.666, 14.865], [2.254, 2.981, 15.532], [3.361, 8.654, 14.392], [4.423, 4.141, 16.302], [2.055, 9.017, 19.788], [9.025, 7.585, 16.323], [1.572, 0.761, 14.363], [3.124, 4.85, 14.95], [1.894, 2.385, 13.435], [7.99, 1.969, 16.297], [7.434, 1.992, 18.152], [10.496, 5.299, 17.344], [9.358, 3.689, 19.51], [7.928, 7.232, 18.252], [4.129, 7.473, 13.256], [1.994, 9.667, 15.114], [8.654, 9.011, 14.743]]}, "run_times": ["melt and quench of 2 cells with the learned potential PET-MAD, 64 runs (167 atoms): 3,027 to 7,310 s each on 4 vCPUs (AMD EPYC, Intel Xeon).", "r²SCAN relaxation, 128 runs (167 atoms): 113 to 884 s each on 16 vCPUs (AMD EPYC, Intel Xeon).", "HSE06 single point, 4 runs (167 atoms): 478 to 940 s each on 16 vCPUs (AMD EPYC, Intel Xeon)."]}